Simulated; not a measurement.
{"formula": "Cs2PtTe2", "space_group": "Immm", "property": "spin–orbit splittings at the band edges", "method": {"name": "r²SCAN with spin–orbit coupling", "program": "dft", "known_error": "In our tests on 11 semiconductors with no atom heavier than tellurium, r²SCAN's split-off energies were typically 5% under the measured ones (in Carrier and Wei, arXiv:cond-mat/0403409), while its gaps are usually too narrow, and its spin splittings have had only one test against measurement (Sakano et al., arXiv:1205.3005)."}, "notes": ["The bands, and so the gap, were made self-consistent with spin–orbit coupling, with no atom moved.", "The crystal has an inversion, which with time reversal keeps every level twofold, so no band's spins are split.", "Coordinates of k are in the reciprocal axes of the conventional cell.", "The remaining notes are on the crystal's structure and ground state.", "Without spin–orbit coupling, a narrow gap in r²SCAN+rVV10 of a compound of Sb, Te, Hg or Tl can be too wide as well as too narrow."], "structure": {"cell": {"a": 4.032, "b": 8.308, "c": 11.183}, "sites": [["Cs", "4i", 0, 0, 0.3001], ["Pt", "2b", 0, 0.5, 0.5], ["Te", "4g", 0, 0.2083, 0]], "relaxed_in": "r²SCAN+rVV10", "starting_structure": "a calculated one, made by putting other elements into a structure from the Materials Project or the Crystallography Open Database and relaxing it with the learned potential PET-OMat"}, "values": {"r²SCAN_gap_without_the_coupling_eV": 1.16, "r²SCAN_gap_with_the_coupling_eV": 1.13, "valence_top_at": "Γ", "conduction_bottom_at": "near k = (0.27, 0.53, 0)", "valence_spin_splitting_meV": 0, "valence_spin_splitting_coefficient_α_eV_Å": 0, "conduction_spin_splitting_meV": 0, "conduction_spin_splitting_coefficient_α_eV_Å": 0}, "ground_state": {"method": "r²SCAN+rVV10", "program": "dft", "energy_above_hull_meV_per_atom": 0, "magnetic_order": "none"}, "notes_on_the_results": {"notes": ["Without the coupling, neither edge is a threefold level that lies clear of the other bands, so no split-off energy is given."]}, "run_times": {"this_property": ["r²SCAN single point, 2 runs (5 atoms): 6 s (48 k-points) and 12 s (288 k-points) on 4 vCPUs (Intel Xeon).", "r²SCAN single point with band energies, 4 runs (5 atoms, 48 k-points): from 10 s (bands at 15 k-points) to 22 s (bands at 72 k-points) on 4 vCPUs (Intel Xeon), summing to 61 s.", "r²SCAN+SOC single point with band energies (5 atoms, 48 k-points, with a search for the band edges over many further k-points): 7 s on 16 vCPUs (Intel Xeon).", "Together these used 7.1 vCPU-minutes."]}}